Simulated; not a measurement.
{"formula": "Ce3Ni2B2N3", "space_group": "I4/mmm", "property": "optical response and colour of a metal", "method": {"name": "r²SCAN", "program": "dft", "known_error": "In our tests on 21 metals, its reflectance near 633 nm missed the measured one by 4 percentage points in the median, but by 19 to 28 in copper, TiN and AuAl₂, and in an earlier test by 38 in VN."}, "notes": ["The spectrum is that of independent particles, without local fields or spin–orbit coupling. The free electrons' damping isn't calculated, but taken as 0.1 eV. The transitions between bands are smeared by 0.1 eV, and their lifetimes, which would smooth peaks and dips, are left out.", "A reflectance is a flat surface's at normal incidence, and the colour is that of its mirror reflection in daylight. They and ε are means over polarisations. The film is free-standing and has that mean ε, and the sunlight is AM1.5G. The sphere is far smaller than the wavelength, and a value for a range is a mean over photon energy.", "These are the figures of the magnetic order that is given, and can change much with that order. The plasma energy and colour can be far off if the moments are false. Correlation, which makes the electrons of a narrow f band heavier, is left out, so the real plasma energies are probably lower. r²SCAN misplaces the f levels of Ce, so the transitions from or to them are unreliable.", "The lowest plasmon is taken as the first energy at which ε₁ rises through zero with an ε₂ under 2, or under 5 if that zero is sharp. The strongest peak of energy loss can lie far higher. Over 8 eV ε₁ often grazes zero, so the plasmon can be many eV wide, and another zero could have counted. Its energy hasn't been tested against measurement.", "The remaining notes are on the crystal's structure and ground state.", "r²SCAN leaves the 4f electron of trivalent Ce at the Fermi level, which can make an insulator a metal. A partly filled 4f shell has several states in r²SCAN, and a calculation can end in one that is up to 0.1 eV per atom above the lowest.", "r²SCAN can give a metal moments that are too large, or that the real one lacks, and can choose the wrong order."], "caution": "The crystal's structure or ground state is in some doubt; see the notes after the results.", "structure": {"cell": {"a": 3.577, "c": 20.243}, "sites": [["Ce", "2a", 0, 0, 0], ["Ce", "4e", 0, 0, 0.3724], ["Ni", "4d", 0, 0.5, 0.25], ["B", "4e", 0, 0, 0.1923], ["N", "2b", 0, 0, 0.5], ["N", "4e", 0, 0, 0.1198]], "relaxed_in": "r²SCAN", "starting_structure": "a calculated one from the Materials Project"}, "values": {"unscreened_plasma_energy_of_free_electrons_eV": 3.01, "least_unscreened_plasma_energy_over_polarisations_eV": 2.17, "polarisation_of_plasmon_and_onset": "across c", "lowest_plasmon_eV": 13.96, "interband_onset_eV": null, "reflectance_percent": {"450 nm": 38, "550 nm": 41, "633 nm": 39, "650 nm": 40}, "permittivity_at_633_nm": {"ε1": 3.1, "ε2": 11}, "interband_ε2": {"0.5 eV": 43, "0.75 eV": 31, "1 eV": 24, "1.25 eV": 18, "1.5 eV": 13, "2 eV": 11, "3 eV": 9.3, "5 eV": 5.6}, "colour_CIELAB": {"L*": 69, "a*": -1, "b*": 2, "C*": 3}, "sunlight_absorbed_by_an_opaque_piece_percent": 52, "daylight_through_a_10_nm_film_percent": 38, "width_of_hyperbolic_range_eV": 0.0, "absorption_of_a_small_sphere_in_water_um2_per_um3": {"400 to 700 nm": 19, "700 to 1350 nm": 8.7}, "mean_interband_ε2_from_800_to_2500_nm": 25}, "ground_state": {"method": "r²SCAN", "program": "dft", "energy_above_hull_meV_per_atom": 0, "magnetic_order": "ferromagnetic", "kind_of_order_is_decided_in_this_method": false}, "notes_on_the_results": {"notes": ["The free electrons' plasma energy is 3.01 eV (3.3 across c and 2.2 along c). The plasmon is given for light polarised across c, where the crystal conducts best. That polarisation's ε₁ first rises through zero at 1.65 eV, but with an ε₂ of 12 that is too damped to count as a plasmon. The lowest zero that is sharp, or has little loss, is the plasmon at 13.96 eV.", "For light polarised across c, the ε₂ of the transitions between bands is already over 1 at 0.3 eV, the lowest energy that is looked at, so no onset is given. A clear window, in which it stays under 1 just above the plasmon, is looked for only where the plasmon lies under 5 eV.", "At 633 nm, depending on the polarisation, it reflects 41% across c and 37% along c, a contrast of 4 points.", "The absorption of a small sphere of it in water has no strong, clear peak between 0.5 and 5 eV, but rises to 54 μm² per μm³ by 5 eV. The sphere's plasmon needs ε₁ near −3.5 and a small ε₂.", "From 3.38 eV to 4.71 eV, ε₁ is negative for one polarisation and positive for another, and that is the widest of several such stretches. But to count as hyperbolic it has to be larger in size than ε₂ in both, and no such range is 0.05 eV wide. Within that stretch it comes nearest at 4.48 eV, where ε is 2.4 + 6.5i across c and −1.1 + 6.8i along c.", "The remaining notes are on the crystal's structure and ground state.", "The magnetic order is undecided, since the lowest states are too close to rank with confidence."]}, "run_times": {"this_property": ["r²SCAN single point with independent-particle optics (10 atoms, 784 k-points, 88 empty bands, spin-polarised): 15 min on 16 vCPUs (AMD EPYC)."]}}